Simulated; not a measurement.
{"formula": "Tl2Se3", "space_group": "C2/c", "property": "Seebeck coefficient against doping and temperature", "of": {"carriers": "holes"}, "method": {"name": "Boltzmann equation at a constant relaxation time, on HSE06's bands with spin–orbit coupling, as our own script fitted them to its levels and r²SCAN's", "program": "The DFT code and BoltzTraP2 26.3.1", "known_error": "In our tests on 16 doped crystals with gaps under 1 eV in r²SCAN, it missed 66 measured coefficients by 20 μV/K in the median, and nine in ten by under 70."}, "notes": ["BoltzTraP2 interpolated the bands from 637 k-points that symmetry leaves distinct, and misses further points near the edges by about 4 meV.", "Each mass is that of one parabolic band with as many holes and the same conductivity or Seebeck coefficient. Those are of the holes alone, and count the undoped crystal's own among them.", "The values without an axis are for grains of all orientations side by side. In so low a symmetry the axes are the conductivity's principal ones, which are found anew at each doping and temperature.", "While one sign of carrier conducts, the coefficient depends on how the relaxation time changes with energy, and not on its length. The second set of values has scattering in proportion to the density of states, which in doped crystals missed measurements by more, nearly always falling short, and sometimes had the wrong sign.", "Doping only moves the Fermi level in the static crystal's bands, which is crude at 10²¹ per cm³. Phonon drag and polarons are left out, and whether the crystal can be so doped or so heated isn't calculated.", "The remaining notes are on the crystal's structure and ground state.", "Without spin–orbit coupling, a narrow gap in r²SCAN+rVV10 of a compound of Sb, Te, Hg or Tl can be too wide as well as too narrow."], "caution": "Some of these results are doubtful; see the notes after them.", "structure": {"cell": {"a": 12.503, "b": 6.338, "c": 7.442, "beta": 110.74}, "sites": [["Tl", "8f", 0.1104, 0.1724, 0.4719], ["Se", "4e", 0, 0.644, 0.25], ["Se", "8f", 0.1869, 0.3373, 0.0648]], "relaxed_in": "r²SCAN+rVV10", "starting_structure": "a calculated one from the Materials Project"}, "values": {"net_doping_per_cm3": [1e+18, 1e+19, 1e+20, 1e+21], "seebeck_coefficient_microvolt_per_K": {"300 K": [555, 357, 163, 52], "600 K": [634, 436, 242, 100], "900 K": [400, 496, 305, 141]}, "seebeck_coefficient_with_scattering_by_density_of_states_microvolt_per_K": {"300 K": [530, 333, 143, -25], "600 K": [589, 392, 194, 7], "900 K": [-19, 419, 235, 49]}, "seebeck_coefficient_by_axis_microvolt_per_K": {"best conducting": {"300 K": [542, 344, 151, 47], "600 K": [613, 415, 220, 91], "900 K": [423, 495, 303, 130]}, "second": {"300 K": [570, 372, 176, 30], "600 K": [642, 444, 248, 72], "900 K": [518, 470, 276, 111]}, "third": {"300 K": [569, 370, 172, 112], "600 K": [688, 491, 302, 172], "900 K": [140, 565, 383, 207]}}, "conductivity_over_relaxation_time_1e18_per_ohm_m_s": {"300 K": [0.039, 0.39, 3.9, 29], "600 K": [0.036, 0.35, 3.5, 26], "900 K": [0.038, 0.29, 2.8, 22]}, "conductivity_over_relaxation_time_by_axis_1e18_per_ohm_m_s": {"best conducting": {"300 K": [0.063, 0.62, 5.9, 40], "600 K": [0.05, 0.49, 4.7, 34], "900 K": [0.049, 0.37, 3.6, 28]}, "second": {"300 K": [0.045, 0.45, 4.8, 31], "600 K": [0.045, 0.45, 4.5, 27], "900 K": [0.043, 0.36, 3.4, 23]}, "third": {"300 K": [0.011, 0.11, 1.1, 14], "600 K": [0.012, 0.12, 1.2, 15], "900 K": [0.024, 0.13, 1.4, 15]}}, "undoped_seebeck_coefficient_microvolt_per_K": {"600 K": -465, "900 K": -358}, "undoped_seebeck_coefficient_with_scattering_by_density_of_states_microvolt_per_K": {"600 K": -749, "900 K": -502}, "undoped_seebeck_coefficient_by_axis_microvolt_per_K": {"best conducting": {"600 K": -626, "900 K": -465}, "second": {"600 K": -572, "900 K": -393}, "third": {"600 K": -53, "900 K": -115}}, "undoped_conductivity_over_relaxation_time_1e18_per_ohm_m_s": {"600 K": 0.00083, "900 K": 0.036}, "undoped_conductivity_over_relaxation_time_by_axis_1e18_per_ohm_m_s": {"best conducting": {"600 K": 0.0011, "900 K": 0.048}, "second": {"600 K": 0.00074, "900 K": 0.033}, "third": {"600 K": 0.00063, "900 K": 0.026}}, "undoped_carriers_of_each_sign_per_cm3": {"600 K": 5700000000000000.0, "900 K": 2.9e+17}, "fermi_level_below_the_valence_band_top_eV": {"300 K": [-0.11, -0.05, 0.03, 0.21], "600 K": [-0.27, -0.15, -0.02, 0.18], "900 K": [-0.45, -0.27, -0.09, 0.13]}, "conductivity_mass_in_electron_masses": {"300 K": [0.72, 0.71, 0.72, 0.99], "600 K": [0.79, 0.79, 0.81, 1.1], "900 K": [0.98, 0.98, 1.0, 1.3]}, "seebeck_mass_in_electron_masses": {"300 K": [1.6, 1.6, 1.5, 1.7], "600 K": [1.5, 1.5, 1.5, 1.8], "900 K": [1.6, 1.6, 1.6, 1.9]}, "highest_power_factor_over_relaxation_time_1e10_W_per_m_K2_s": {"300 K": 10, "600 K": 26, "900 K": 43}, "doping_at_that_power_factor_per_cm3": {"300 K": 1e+20, "600 K": 1e+21, "900 K": 9e+20}, "seebeck_coefficient_at_that_power_factor_microvolt_per_K": {"300 K": 163, "600 K": 100, "900 K": 145}, "gap_of_these_bands_eV": 0.97}, "ground_state": {"method": "r²SCAN+rVV10", "program": "dft", "energy_above_hull_meV_per_atom": 36, "magnetic_order": "none"}, "notes_on_the_results": {"notes": ["The bands are r²SCAN's, corrected by a fit to HSE06's own levels at 49 k-points. Near the edges the fit misses a point that is left out of it by about 11 meV, on average.", "The bands have a gap of 0.97 eV, against a gap of 0.74 eV in r²SCAN with spin–orbit coupling. HSE06 was made self-consistent on a thin k-mesh, which can widen a narrow gap by about 0.05 eV.", "Within 0.3 eV of their top, the valence bands have maxima at a point near k = (0.01, 0.43, 0) (2 valleys), at Γ (one valley, 0.17 eV lower), at a point near k = (0.22, 0, 0.18) (2 valleys, 0.18 eV lower) and at a point near k = (0, 0.5, 0) (2 valleys, 0.24 eV lower). Here k is in the reciprocal axes of the conventional cell. Near the valence band's top the fit misses one of HSE06's own levels by 34 meV, so a valley there may be only the fit's, and the holes' masses and coefficients may be well off. Valleys with a barrier of under 15 meV between them count as one.", "The undoped crystal's own electrons and holes change the coefficient by 10 μV/K or more up to 10¹⁸ per cm³ at 900 K, and the second set's often at heavier doping and lower temperature too. Those values hang on the gap, and on giving electrons and holes the same relaxation time.", "The undoped values hang on the gap, and the coefficient above all on the assumption that electrons and holes have the same relaxation time. At 600 K they hold only for a perfect crystal, since a real one's defects can outnumber so few carriers. At 300 K the gap is too wide for the sums to give them.", "The highest power factor is sought among the dopings of 10¹⁷ to 10²¹ per cm³ that give the coefficient the carriers' own sign, and leave the Fermi level within 0.5 eV of the gap. At 600 K it is still rising at one of those limits.", "The remaining notes are on the crystal's structure and ground state.", "Learned potentials relaxed some other structures of this formula and put them higher, and DFT didn't calculate them, so one may still be lower."]}, "run_times": {"this_property": ["r²SCAN single point, 2 runs (10 atoms): 8 s (36 k-points) and 17 s (135 k-points) on 4 vCPUs (AMD EPYC).", "r²SCAN single point with band energies, 2 runs (10 atoms, 96 k-points): 11 s (bands at 50 k-points) and 13 s (bands at 156 k-points) on 16 vCPUs (AMD EPYC).", "r²SCAN single point with band energies (10 atoms, 96 k-points, bands at 25 k-points): 16 s on 4 vCPUs (AMD EPYC).", "r²SCAN+SOC single point with band energies, 12 runs (10 atoms, 72 k-points): from 14 s (bands at 27 k-points) to 45 s (bands at 83 k-points) on 16 vCPUs, summing to 6.0 min.", "Gaussian-process model of a hybrid's correction to the bands, 4 runs: 2 to 3 s each on 4 vCPUs (AMD EPYC), summing to 11 s.", "HSE06+SOC single point with band energies, 3 runs (10 atoms, 16 k-points, light settings): from 70 s (bands at 12 k-points) to 99 s (bands at 18 k-points) on 16 vCPUs (AMD EPYC), summing to 4.2 min.", "BoltzTraP2, band interpolation and Boltzmann transport (10 atoms, 9 bands, 637 irreducible k-points): 17 s on 4 vCPUs (AMD EPYC).", "BoltzTraP2, band interpolation and search for valleys (10 atoms, 9 bands, 637 irreducible k-points): 14 s on 4 vCPUs (AMD EPYC).", "Together these used 2.9 vCPU-hours."]}}